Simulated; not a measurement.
{"material": "A free film of body-centred tetragonal (P4₂/mnm) ZnO with (100) faces, 6 layers of cations thick, in a 2×1 cell, at its crystal's own lattice, with 2 × (HF taken up) on each face of the cell", "series": ["A free film of a compound in the phase body-centred tetragonal (P4₂/mnm) with (100) faces, 6 layers of cations thick, in a 2×1 cell, at its crystal's own lattice, with 2 × (HF taken up) on each face of the cell. What changes is the compound.", "A free film of body-centred tetragonal (P4₂/mnm) ZnO with (100) faces, 6 layers of cations thick, in a 2×1 cell, at its crystal's own lattice, with both faces ended alike. What changes is the ending."], "method": "Plane-wave PAW DFT in VASP 6.6.1, with static nuclei and a 600 eV cutoff, on a neutral periodic film of Zn24O24H4F4 with 14 Å of vacuum and a dipole correction. It was cut from the crystal's r²SCAN+rVV10 structure (indexed on a cell of 5.492, 5.492 and 3.254 Å at 90.0°, 90.0° and 90.0°), with a face of 6.509 × 5.492 Å at 90.0°. Energies are on a 3×2 k-mesh that is shifted off Γ. Levels are on a 3×4 one with Γ, which can miss a band's edge, and so are HSE06's energies, as differences from r²SCAN+rVV10's. One-shot HSE06 is HSE06's energy and levels on r²SCAN+rVV10's orbitals, without self-consistency. There is no vibrational energy, substrate or electrode. The learned potential PET-MAD, with an electrostatic term of ours, relaxed 660 arrangements of a face on 2 cuts of the crystal, with the inside held, and then 62 whole films. With its steps, r²SCAN+rVV10 relaxed 5 structures, and this is the lowest that keeps the phase. The others ended +0.01, +1.26, +1.26 and +1.26 eV from it. No larger cell was searched, and no other phase unless the film fell into it. Its cations were cut only as they can be in the face's smallest cell. Every atom was free, with no symmetry. The other functionals' values are single points on that structure and on its crystal's. By our own marks, a film keeps its phase if at most a twentieth of its middle layers' bonds break, as few are new, and as vectors they lie within 0.35 Å of the crystal's on average. A bond that moves by over 1.2 Å counts as broken.", "known_errors": ["We have no measured energy for this sort of ending.", "The crystals' ionisation energies in HSE06, one-shot or self-consistent, against 9 from photoemission on oxides and GaN: 7% off on average (our mark is 10%), and 3 are too large in size; the changes between them are 71% off (mark 50%), and 24 of 27 go the right way. This missed our marks.", "A search with twice the effort, from another seed, found a lower form, by over 0.02 J/m², in 3 of 34 films with an ending or moved ions that keep their phase. The largest gain was 0.09 J/m², or 8% of their mean surface energy.", "The records give the forms so found, but a film with no such start may have missed as much.", "With hydrogen on the faces, the levels depend on which of several nearly tied arrangements is lowest. In 33 of our first 94 watered films with several forms, those within 0.1 eV of each other differed by over 0.5 eV in the vacuum's step, and by up to 1.9 eV, or 30% of an ionisation energy.", "In PBEsol, Quantum ESPRESSO's energies for each area differ from VASP's by 1.1% on average, in 82 of our bare films.", "On average over the 27 of our bare ZnO films that had both, one-shot HSE06 differs from self-consistent HSE06 by 0.4% in the energy for each area, +0.32 eV (+5.0%) in the ionisation energy and +0.09 eV (+3.4%) in the gap."], "thickness_at_the_crystal's_density_nm": 1.65, "r²SCAN+rVV10_phase": "Of the 48 bonds that its middle has as cut, it has broken 0, and it has made 0 new. As vectors they lie 0.02 Å from the crystal's. The coordination there is 4.0. So it keeps its phase.", "energies": {"about": "The film's energy over that of its crystal and the gases, for the area of its two faces, so it's their mean. The cell takes up 4 HF, as free molecules at 0 K.", "surface_energy_J_per_m2": {"r²SCAN+rVV10": -0.499, "r²SCAN": -0.597, "PBEsol": -0.491, "LDA": -0.54, "one-shot HSE06": -0.61}, "the_compound's_usual_phase": "wurtzite (P6₃mc)", "the_film's_energy_over_that_phase's_crystal_and_the_gases_meV_per_cation": {"r²SCAN+rVV10": -16.1, "r²SCAN": -45.6, "PBEsol": -29.3, "LDA": -27.5, "one-shot HSE06": -62.7}, "its_own_crystal's_part_of_that_meV_per_cation": {"r²SCAN+rVV10": 76.7, "r²SCAN": 65.5, "PBEsol": 61.9, "LDA": 73.0, "one-shot HSE06": 50.7}, "coverage": "5.60 × (HF taken up) per nm²", "energy_of_the_change_from_the_bare_film_eV": {"for": "each (HF taken up)", "r²SCAN+rVV10": -1.586, "r²SCAN": -1.523, "PBEsol": -1.299, "LDA": -1.472, "one-shot HSE06": -1.428, "methods_agree_on_the_sign": "yes"}}, "r²SCAN+rVV10_stress": {"about": "The film's stress beyond its crystal's, as the mean of its two faces. It's positive where a face would shrink, and x is along the cell's first axis.", "surface_stress_N_per_m": {"xx": 0.73, "yy": 2.76, "xy": 0.0}}, "levels_eV": {"the_top's_vacuum_over_the_bottom's": {"r²SCAN+rVV10": 0.0, "r²SCAN": 0.0, "PBEsol": 0.0, "LDA": 0.0}, "about_the_edges": "Against the vacuum beside each face. The film's own edges are its last filled and first empty levels, wherever in the film they lie. The crystal's edges are those of the bulk, placed by the mean potential at the middle layers' cations, so they leave out surface states and confinement.", "the_film's_own_edges": {"r²SCAN+rVV10": {"top": {"ionisation_energy": 6.62, "electron_affinity": 5.13}, "bottom": {"ionisation_energy": 6.61, "electron_affinity": 5.12}, "gap": 1.49}, "one-shot HSE06": {"top": {"ionisation_energy": 7.71, "electron_affinity": 4.81}, "bottom": {"ionisation_energy": 7.7, "electron_affinity": 4.81}, "gap": 2.89}}, "the_crystal's_edges": {"r²SCAN+rVV10": {"top": {"ionisation_energy": 6.56, "electron_affinity": 5.4}, "bottom": {"ionisation_energy": 6.55, "electron_affinity": 5.39}, "gap": 1.16}, "one-shot HSE06": {"top": {"ionisation_energy": 7.65, "electron_affinity": 5.04}, "bottom": {"ionisation_energy": 7.64, "electron_affinity": 5.04}, "gap": 2.6}}, "change_in_the_crystal's_ionisation_energy_from_the_bare_film_as_the_faces'_mean": {"r²SCAN+rVV10": 0.47, "one-shot HSE06": 0.47, "methods_agree_on_the_sign": "yes"}}, "r²SCAN+rVV10_structure": {"about": "Coordinations are Hoppe's effective ones, with their weighted bond lengths. An anion's charge is Bader's, with its hydrogens'. A face's anions are those down to 1.2 Å under its outer layer of cations.", "space_group_within_0.05_A": "P2_1", "its_cut_leaves_two_like_faces": true, "the_crystal": {"coordination": 4.0, "bond_A": 1.966, "bader_charge_e": 1.27, "anions": ["8 O on 4 cations at 1.97 Å, -1.27 e"]}, "layers_of_cations_from_the_top": {"coordination": [4.0, 4.0, 4.0, 4.0, 4.0, 4.0], "bond_A": [1.958, 1.975, 1.968, 1.968, 1.975, 1.957], "bader_charge_e": [1.33, 1.27, 1.27, 1.27, 1.27, 1.33]}, "each_face's_anions_and_any_foreign_ones_inside": {"top": ["2 F on 2 cations at 1.96 Å, -0.77 e", "2 O on 4 cations at 1.98 Å, -1.26 e", "2 OH on 2 cations at 1.94 Å, -0.62 e"], "bottom": ["2 F on 2 cations at 1.96 Å, -0.77 e", "2 O on 4 cations at 1.98 Å, -1.26 e", "2 OH on 2 cations at 1.93 Å, -0.62 e"]}, "cell_A": [[6.509, 0.0, 0.0], [0.0, 5.492, 0.0], [0.0, 0.0, 31.3]], "fractional_positions": {"H": "0.0155 0.9921 0.7771; 0.3816 0.7134 0.7625; 0.3683 0.2124 0.2373; 0.7342 0.4909 0.2229", "O": "0.0028 0.1672 0.7754; 0.2570 0.6611 0.7484; 0.2480 0.1656 0.6896; 0.7469 0.1571 0.6887; 0.0008 0.6642 0.6643; 0.4962 0.6661 0.6631; 0.9981 0.2955 0.6000; 0.4979 0.2950 0.5999; 0.7494 0.7953 0.5761; 0.2477 0.7958 0.5755; 0.7497 0.1618 0.5120; 0.2491 0.1624 0.5118; 0.5001 0.6623 0.4881; 0.9994 0.6617 0.4878; 0.5019 0.2949 0.4243; 0.0000 0.2941 0.4239; 0.2515 0.7939 0.4000; 0.7513 0.7943 0.3998; 0.2538 0.1651 0.3368; 0.7490 0.1630 0.3355; 0.0031 0.6559 0.3111; 0.5019 0.6645 0.3103; 0.4930 0.1602 0.2514; 0.7472 0.6659 0.2246", "F": "0.4944 0.1725 0.7715; 0.7382 0.6271 0.7440; 0.0114 0.1257 0.2559; 0.2559 0.6711 0.2285", "Zn": "0.7547 0.2727 0.7490; 0.2408 0.3094 0.7488; 0.2491 0.8044 0.6905; 0.7472 0.7977 0.6875; 0.4968 0.2993 0.6637; 0.9981 0.2961 0.6635; 0.9996 0.6636 0.6005; 0.4975 0.6634 0.5997; 0.7480 0.1611 0.5760; 0.2478 0.1613 0.5758; 0.7503 0.7957 0.5121; 0.2492 0.7962 0.5116; 0.4999 0.2961 0.4882; 0.9988 0.2956 0.4878; 0.5016 0.6604 0.4241; 0.0013 0.6600 0.4238; 0.2519 0.1622 0.4002; 0.7499 0.1623 0.3993; 0.7519 0.7949 0.3363; 0.2530 0.7983 0.3362; 0.0027 0.2966 0.3124; 0.5008 0.3034 0.3093; 0.5094 0.8086 0.2511; 0.9955 0.7713 0.2508"}}, "notes_on_the_results": {"doubts": ["It lies on another cut of the crystal than the one that breaks the fewest bonds, on which it ended higher or left its phase. Its cut leaves part of a rumpled layer on each face, so each of its layers here joins parts of two. Like films may lie on either cut, and a difference between them can be mainly due to that.", "The bare film that its change counts from lies on another cut of the crystal, so that change includes rearranging the film from one cut to the other."]}, "run_times": ["a crystal's r²SCAN+rVV10 relaxation in VASP, with steps from PET-MAD (8 atoms): 727 s on 16 vCPUs (AMD EPYC).", "a search of the faces with the learned potential PET-MAD, 7 runs (24 to 56 atoms): 52 to 300 s each on 16 vCPUs (AMD EPYC, Intel Xeon).", "a film's r²SCAN+rVV10 relaxation in VASP, with steps from PET-MAD (24 atoms): 644 s on 16 vCPUs (Intel Xeon).", "a film's r²SCAN+rVV10 relaxation in VASP, with steps from PET-MAD, 6 runs (56 atoms): 667 to 2,456 s each on 32 vCPUs (AMD EPYC, Intel Xeon).", "relaxations with the learned potential PET-MAD, 3 runs (24 to 56 atoms): 10 to 27 s each on 8 vCPUs (AMD EPYC).", "a film's single points in VASP, in r²SCAN+rVV10, r²SCAN, PBEsol and the LDA, with Bader's charges by critic2 (56 atoms): 1,190 s on 32 vCPUs (Intel Xeon).", "a film's one-shot HSE06 single point in VASP, after one in r²SCAN+rVV10 (56 atoms): 1,058 s on 32 vCPUs (Intel Xeon).", "a crystal's single points in VASP, in r²SCAN+rVV10, r²SCAN, PBEsol and the LDA, with Bader's charges by critic2, 2 runs (8 to 16 atoms): 324 to 472 s each on 16 vCPUs (AMD EPYC, Intel Xeon).", "a crystal's one-shot HSE06 single point in VASP, after one in r²SCAN+rVV10 (16 atoms): 389 s on 32 vCPUs (AMD EPYC).", "a crystal's one-shot HSE06 single point in VASP, after one in r²SCAN+rVV10, 2 runs (8 atoms): 255 to 351 s each on 16 vCPUs (AMD EPYC).", "a crystal's r²SCAN+rVV10 relaxation in VASP, with steps from PET-MAD (4 atoms): 283 s on 8 vCPUs (AMD EPYC).", "a crystal's single points in VASP, in r²SCAN+rVV10, r²SCAN, PBEsol and the LDA, with Bader's charges by critic2, 2 runs (4 to 8 atoms): 258 to 301 s each on 8 vCPUs (AMD EPYC).", "a crystal's one-shot HSE06 single point in VASP, after one in r²SCAN+rVV10 (4 atoms): 370 s on 8 vCPUs (AMD EPYC).", "a film's single points in VASP, in r²SCAN+rVV10, r²SCAN, PBEsol and the LDA, with Bader's charges by critic2 (24 atoms): 976 s on 16 vCPUs (Intel Xeon).", "a film's one-shot HSE06 single point in VASP, after one in r²SCAN+rVV10 (24 atoms): 760 s on 16 vCPUs (Intel Xeon).", "a molecule's r²SCAN+rVV10 relaxation in VASP, and its single points in the other functionals (2 atoms): 496 s on 16 vCPUs (AMD EPYC)."]}